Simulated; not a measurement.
{"formula": "KF·2H2O", "space_group": "Pmc2_1", "property": "point defect", "of": {"defect": "Mn on K's site"}, "method": {"name": "r²SCAN+rVV10 supercell at one k-point, searched from several starting structures in PBEsol, corrected for its size, and set against HSE06's band edges", "program": "VASP 6.6.1, with our DFT code for the band edges and the permittivity, and pydefect 0.10.1 for the correction", "known_error": "Twenty-nine levels of Ti to Cu, nearly all in tetrahedral semiconductors, were 0.2 eV from measured ones on average, but both in gaps of over 3.5 eV were 0.8 too high; formation energies were 0.5 eV off for Schottky and Frenkel pairs, nearly all in halides, and a like calculation of neutral oxygen vacancies was 0.8 eV off."}, "notes": ["Charges from +4 to 0 were calculated, in a supercell of 64 atoms whose images lie 9.6 Å apart. There, at one mean-value k-point, away from Γ, VASP relaxed 26 defect structures with PBEsol, and then, with r²SCAN+rVV10, the best at each charge that the defect held. A relaxation stops, often at its first step in the second functional, once it is predicted to gain under 4 meV more in the first or 8 meV in the second, and that gain is counted. One that runs out of steps may have up to 50 meV left. The size correction (after Kumagai and Oba) uses a static permittivity of 3.7 to 4.6 by axis.", "Only the nearest neighbours are listed, so longer bonds may be left out.", "The remaining notes are on the crystal's structure and ground state.", "The gap in r²SCAN+rVV10 is typically 20 to 30% too narrow, by our tests."], "caution": "Some of these results are doubtful; see the notes after them.", "structure": {"cell": {"a": 4.054, "b": 5.099, "c": 8.654}, "sites": [["K", "2a", 0, 0.1093, 0], ["O", "2a", 0, 0.3009, 0.2903], ["O", "2b", 0.5, 0.2068, 0.6048], ["H", "2b", 0.5, 0.2739, 0.7106], ["H", "2b", 0.5, 0.3621, 0.5386], ["H", "4c", 0.1906, 0.4054, 0.3228], ["F", "2b", 0.5, 0.4028, 0.893]], "relaxed_in": "r²SCAN+rVV10", "starting_structure": "a calculated one from the Materials Project"}, "values": {"stable_charges": null, "transition_levels": null, "formation_energy_with_fermi_level_at_valence_band_top_eV": null, "formation_energy_with_fermi_level_in_mid_gap_eV": null}, "ground_state": {"method": "r²SCAN+rVV10", "program": "our DFT code", "energy_above_hull_meV_per_atom": 0, "magnetic_order": "none"}, "notes_on_the_results": {"notes": ["The band edges are HSE06's, by our DFT code, 7.3 eV apart. Aligned by the mean electrostatic potential, HSE06's valence-band top lies 0.94 eV below r²SCAN+rVV10's, and its conduction-band bottom 0.50 eV above r²SCAN+rVV10's, whose gap is 5.83 eV with the supercell's settings. Unless it is said below, a deep level stays put while those edges move, so its depth changes by that edge's shift.", "The defect's levels aren't settled, since at a charge of +4, +3 and +2 the whole cell rearranged. Started from the same rearrangement, the perfect supercell gains nothing that matters in PBEsol, so the rearrangement is the defect's own, and reaches too far for this cell.", "The study goes on without counting those runs of the defect, so none of the numbers below is settled. That leaves no calculated state at a charge of +4 and +3, though one there may be stable. It may lie far lower, so any formation energy below may be far too high, and any charge beyond those that were calculated is a guess. As the Fermi level rises through the gap, the defect's charge goes from +2 to +1, then 0. (+2/+1) lies 1.08 eV above the valence-band top and 6.20 eV below the conduction-band bottom. (+1/0) lies 6.42 eV above the valence-band top and 0.85 eV below the conduction-band bottom.", "At a charge of +2, with two unpaired electrons and 97% of the atoms' spin on one Mn, it has 2 F at 1.91 Å, 4 O at 1.96 to 1.99 Å and 7 H at 2.51 to 3.21 Å, where K had 2 F at 2.68 Å, 4 O at 2.70 to 2.77 Å and 8 H at 3.01 to 3.27 Å (of which 1 H is now 3.23 Å away), and lies 0.4 Å off the site, and 2 F atoms have moved 1.0 to 1.1 Å towards the defect's site. At a charge of +1, with five unpaired electrons and 97% of the atoms' spin on one Mn, it has 1 F at 2.05 Å, 4 O at 2.15 to 2.22 Å and 7 H at 2.67 to 3.11 Å, where K had 2 F at 2.68 Å, 4 O at 2.70 to 2.77 Å and 8 H at 3.01 to 3.27 Å (of which 1 H is now 3.46 Å away and 1 F is now 3.16 Å away), and lies 0.5 Å off the site, and one F atom has moved 0.9 Å towards the defect's site. At a charge of 0, with four unpaired electrons and 98% of the atoms' spin on one Mn, it has 4 O at 2.10 to 2.23 Å and 6 H at 2.65 to 2.80 Å, where K had 2 F at 2.68 Å, 4 O at 2.70 to 2.77 Å and 8 H at 3.01 to 3.27 Å (of which 2 H are now 3.79 Å away and 2 F are now 3.66 to 3.69 Å away), and lies 1.0 Å off the site, and one O atom has moved 0.7 Å towards the defect's site.", "Formation energy, not settled: 1.05 eV with the Fermi level in mid-gap (−3.66 eV at the valence-band top and 3.83 eV at the conduction-band bottom), under the conditions of growth that favour the defect most, with chemical potentials, counted from the elements at 0 K, of −2.77 eV for Mn and −2.74 eV for K, in equilibrium with H₂ gas at 1000 K and 1 bar, solid H₂O from the Materials Project, solid KMn₆O₁₂ from the Materials Project and solid K₂MnF₅·H₂O from the Materials Project. Where the energy is below zero, the defect would form until it had moved the Fermi level.", "At a charge of 0 the defect can capture a hole from the valence-band top, which frees 6.42 eV. Its luminescence isn't settled, since its levels aren't, so these numbers are only for information. The atoms then move, by 7.6 amu^½ Å in mass-weighted distance, and give 1.65 eV to phonons, so the emission peaks at 4.77 eV. Of that relaxation, 0.57 eV is the correction for the cell's size, mostly for the ions' polarisation beyond it. The motion and its forces are only those within the cell. By the forces that set off that motion, the phonons' mean energy is 67 meV, and so the Huang–Rhys factor is 25. That makes the band 0.78 eV wide at half its height in the cold, and 0.84 eV at 300 K. The two states' parabolas cross 3.5 eV up, which is the classical barrier to capture without light. Any error in HSE06's gap passes into these energies.", "At a charge of +4, +3 and +2 at least one starting structure didn't settle, or rearranged the whole cell, and is left out. Where Mn has a partly filled d or f shell, its levels are less sure, since r²SCAN misplaces such a shell. No run was made at a negative charge, since the search stops where PBEsol shows no level of the defect's own for more electrons, so such a state isn't ruled out.", "These further numbers aren't settled. States at a charge of +4, +3 and +2 aren't counted, since the whole cell rearranged. If they are counted, then by r²SCAN+rVV10's own states, at +4, +3, +2, +1 and 0, (+2/+1) lies 2.02 eV above the valence-band top, the uncounted state at a charge of +4 misses being stable by 2.74 eV and the uncounted state at a charge of +3 misses being stable by 0.43 eV."]}, "run_times": {"this_property": ["Our DFT code, r²SCAN single point, 2 runs (16 atoms): 8 s (48 k-points) and 15 s (210 k-points) on 4 vCPUs (AMD EPYC).", "Our DFT code, r²SCAN single point with band energies (16 atoms, 48 k-points, bands at 85 k-points): 7 s on 16 vCPUs (AMD EPYC).", "Our DFT code, r²SCAN single point with band energies, 2 runs (16 atoms, 48 k-points): 8 s (bands at 8 k-points) and 10 s (bands at 16 k-points) on 4 vCPUs (AMD EPYC).", "Our DFT code, HSE06 single point (16 atoms, 32 k-points): 20 s on 16 vCPUs (Intel Xeon).", "Our DFT code, r²SCAN single point with band energies (16 atoms, 108 k-points, bands at 4 k-points): 14 s on 4 vCPUs (Intel Xeon).", "Our DFT code, r²SCAN DFPT Γ-point phonons, permittivity and Born charges with their ground state (16 atoms, 48 k-points, further k-points of its own for the field's response): 39 s on 4 vCPUs (AMD EPYC 9R45).", "pydefect, finite-size charge corrections, 25 runs: 1 to 4 s each on 4 vCPUs, summing to 57 s.", "Its runs, timed or not, include those on the perfect crystal, and any on an element, but not those behind its hull of competing phases."]}}